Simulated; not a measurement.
{"formula": "LaTa3O9", "space_group": "C2/m", "property": "point defect", "of": {"defect": "F on O's site", "site": ["O", "4i", 0.3248, 0, 0.0004]}, "method": {"name": "HSE06 supercell at one k-point, with the atoms held where r²SCAN left them after a search in PBEsol, and corrected for its size", "program": "VASP 6.6.1, with our DFT code for the band gap and the permittivities, and pydefect 0.10.1 for the correction"}, "notes": ["Only the nearest neighbours are listed, so longer bonds may be left out.", "A shallow level's depth isn't the hybrid's own, since the model takes its mass and permittivity from the study in r²SCAN. In such a compound of Ta, HSE06's gap may be too wide as well as too narrow, and the levels' depths err with it.", "The remaining notes are on the crystal's structure and ground state.", "The gap in r²SCAN is typically 20 to 30% too narrow, by our tests."], "caution": "Some of these results are doubtful; see the notes after them.", "values": {"host_band_gap_eV": 3.79, "stable_charges": [1, 0], "transition_levels": [{"charges": "+1/0", "above_valence_band_eV": 3.79, "below_conduction_band_eV": 0.0, "kind": "shallow donor"}]}, "structure": {"cell": {"a": 16.651, "b": 5.541, "c": 9.689, "beta": 125.02}, "sites": [["La", "4i", 0.1681, 0, 0.0008], ["Ta", "4i", 0.0846, 0, 0.2518], ["Ta", "4i", 0.2473, 0, 0.734], ["Ta", "4i", 0.424, 0, 0.26], ["O", "2a", 0, 0, 0], ["O", "2d", 0, 0.5, 0.5], ["O", "4i", 0.1656, 0, 0.4963], ["O", "4i", 0.3248, 0, 0.0004], ["O", "8j", 0.0091, 0.2406, 0.7673], ["O", "8j", 0.165, 0.2412, 0.233], ["O", "8j", 0.1734, 0.2495, 0.7703]], "relaxed_in": "r²SCAN", "starting_structure": "a calculated one from the Materials Project"}, "ground_state": {"method": "r²SCAN", "program": "our DFT code", "energy_above_hull_meV_per_atom": 16, "magnetic_order": "none"}, "notes_on_the_results": {"notes": ["Charges from +1 to −1 were calculated, in a supercell of 78 atoms whose images lie 9.7 Å apart. There, at one mean-value k-point, away from Γ, VASP relaxed twelve defect structures with PBEsol, and then, with r²SCAN, the best at each charge that the defect held. A relaxation stops, often at its first step in the second functional, once it is predicted to gain under 4 meV more in the first or 8 meV in the second, and that gain is counted. One that runs out of steps may have up to 50 meV left. The size correction (after Kumagai and Oba) uses a static permittivity of 58 to 131 by axis. Of three sites it is on the one that is lowest at a charge of +1, by 0.44 and 0.49 eV in PBEsol. Its other charges were started only there, and on another site its levels may differ. Of the seven sites that O has, only three were calculated.", "VASP then ran HSE06 on two of the defect's structures and on the perfect cell, with the atoms held. Those are the states that were stable in r²SCAN or might become so, and the hybrid hasn't tested any other charge. The valence-band top is the perfect cell's highest level, moved by r²SCAN's step from its k-point to the true top, and the gap of 3.8 eV is HSE06's by our DFT code. These values leave out spin–orbit coupling, which narrows the ground state's gap by 0.05 eV.", "As the Fermi level rises through the gap, the defect's charge goes from +1 to 0. (+1/0) is shallow: no deeper state of its electron was found, and a hydrogen-like model with a calculated band mass of 0.51 free-electron masses binds it by under 0.01 eV. No negative state was found to be stable in the gap.", "Counting from the valence-band top, the study from r²SCAN's energies, in the same gap, has (+1/0) shallow, under 0.01 eV from the conduction-band bottom by a hydrogen-like model.", "At a charge of +1, it has 2 Ta at 2.20 Å, 8 O at 2.58 to 2.66 Å and 3 La at 2.84 to 2.87 Å, where O had 2 Ta at 2.07 to 2.12 Å, 8 O at 2.60 to 2.76 Å and 3 La at 2.61 to 2.77 Å.", "In HSE06 some of the charge is in a band at a charge of 0, so that state is left out.", "At a charge of −1 the extra electrons spread widely from each of the search's usual starting structures that settled in PBEsol, whose conduction band lies too low. So four distorted starting structures were relaxed again at a k-point where that band lies 0.39 eV higher. None gave a settled structure with those electrons localised in the gap. A DX centre isn't ruled out.", "These further numbers aren't settled. A state at a charge of 0 isn't counted, since some of the charge is in a band. If it is counted, then by HSE06's own states, at +1 and 0, (+1/0) lies 0.24 eV inside the conduction band. The energy of so spread an electron depends on the cell. At its one k-point, the perfect crystal's lowest empty level lies 0.36 eV above the conduction-band bottom, and the electron gains up to 0.12 eV by exchange with itself.", "The remaining notes are on the crystal's structure and ground state.", "The crystal lies 16 meV per atom above another structure of this formula, one built by analogy with a form of PrTa₃O₉, in space group P2_1/m.", "Another structure of this formula, a measured one (COD 1540895) in space group Pnma, lies 12 meV per atom below the crystal."], "on_the_method": {"known_error": "Twenty donors' levels were 0.13 eV from measured ones on average, but the eight deeper than 0.1 eV were 0.3 off and the worst 1.2."}}, "run_times": {"this_property": ["Our DFT code, r²SCAN single point (26 atoms, 36 k-points): 16 s on 4 vCPUs (AMD EPYC).", "Our DFT code, HSE06 single point with band energies (26 atoms, 36 k-points, bands at 4 k-points): 4.8 min on 16 vCPUs (AMD EPYC).", "Our DFT code, r²SCAN single point with band energies (26 atoms, 72 k-points, bands at 4 k-points): 10 s on 16 vCPUs (AMD EPYC).", "Our DFT code, r²SCAN DFPT Γ-point phonons, permittivity and Born charges with their ground state (26 atoms, 36 k-points, further k-points of its own for the field's response): 1.9 min on 16 vCPUs (AMD EPYC).", "Our DFT code, r²SCAN DFPT Γ-point phonons with their ground state (26 atoms, 108 k-points): 2.4 min on 16 vCPUs (AMD EPYC).", "pydefect, finite-size charge corrections, 14 runs: 2 to 3 s each on 4 vCPUs, summing to 32 s.", "Its runs, timed or not, include those on the perfect crystal, and the semilocal search for the defect's structures."]}}